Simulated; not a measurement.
{"formula": "NiPt2Te6", "space_group": "C2/m", "property": "relaxed structure and formation energy", "method": {"name": "r²SCAN+rVV10", "program": "our DFT code", "known_error": "On layered crystals in our tests, it missed measured formation enthalpies by 0.08 eV per atom and volumes by 1.9% on average. Its competing phases and elements may have used any of our builds. Put on one zero, their energies agreed within 0.13 meV per atom in nine of ten, but about one magnetic run in fifty ended in another state."}, "notes": ["A learned potential took the relaxation's first steps, and DFT finished it. No distortion of lower symmetry was looked for, except any that an order of spins or orbitals brings, so the crystal may be unstable against one.", "The values with spin–orbit coupling rest on a further run, with no atom moved. All the others leave it out. In our tests on six compounds, our DFT code and VASP differed by 0.01 eV per atom on average in the coupling's effect on the formation energy.", "The hull is built from a list of measured and predicted phases of these elements, in the same method. Most of those were relaxed by a learned potential and then loosely by DFT, which in a few left the potential's cell as it was.", "In our tests the cohesive energies of 22 transition metals missed by 0.4 eV per atom on average, and a compound carries its elements' errors in proportion.", "The states at the Fermi level are averaged over about 0.1 eV.", "A label such as Te1 counts that element's sites, in the structure's order.", "The formation energy is relative to ferromagnetic fcc Ni, fcc Pt and trigonal Te.", "Our list of phases has no other structure of this formula, so none was compared."], "structure": {"cell": {"a": 11.97, "b": 3.912, "c": 10.789, "beta": 112.31}, "sites": [["Ni", "2a", 0, 0, 0], ["Pt", "4i", 0.3364, 0, 0.6692], ["Te", "4i", 0.0001, 0, 0.7604], ["Te", "4i", 0.3285, 0, 0.4168], ["Te", "4i", 0.3484, 0, 0.9218]], "relaxed_in": "r²SCAN+rVV10", "before_relaxation": {"source": "a calculated one from the Alexandria database", "space_group": "C2/m", "cell": {"a": 12.023, "b": 4.001, "c": 11.346, "beta": 115.78}, "sites": [["Ni", "2a", 0, 0, 0], ["Pt", "4i", 0.3374, 0, 0.6693], ["Te", "4i", 0.0039, 0, 0.7736], ["Te", "4i", 0.3304, 0, 0.4279], ["Te", "4i", 0.3453, 0, 0.91]]}}, "values": {"formation_energy_eV_per_atom": -0.331, "energy_above_hull_meV_per_atom": 35, "cohesive_energy_eV_per_atom": 3.91, "band_gap_eV": 0.0, "states_at_fermi_level_per_eV_per_atom": 0.32, "unenhanced_sommerfeld_coefficient_mJ_per_K2_per_mol_of_atoms": 0.75, "density_g_per_cm3": 8.63, "volume_Å3_per_atom": 25.96, "magnetic_order": "none", "formation_energy_with_spin_orbit_eV_per_atom": -0.319, "band_gap_with_spin_orbit_eV": 0.0, "states_at_fermi_level_with_spin_orbit_per_eV_per_atom": 0.39, "dimensions_of_bonding": 2, "is_polar": false, "nearest_neighbours_Å": {"Ni–Te": 2.58, "Pt–Te": 2.67}, "neighbours": {"Ni": "6 Te (4 at 2.58 and 2 at 2.59 Å) [NiTe₆ octahedron, angles 82 to 98°]", "Pt": "6 Te (1 at 2.67, 4 at 2.68 and 1 at 2.69 Å) [PtTe₆ octahedron, angles 83 to 96°]", "Te1": "1 Ni at 2.59 Å and 2 Pt at 2.68 Å", "Te2": "3 Pt (2 at 2.68 and 1 at 2.69 Å)", "Te3": "2 Ni at 2.58 Å and 1 Pt at 2.67 Å"}, "shortest_distances_of_other_pairs_Å": {"Ni–Pt": 3.88, "Ni–Ni": 3.91, "Pt–Pt": 3.91}, "lowest_mixture_of_other_formulas": [{"formula": "PtTe2", "space_group": "P-3m1", "share_of_atoms": 0.667, "formation_energy_eV_per_atom": -0.427, "structure_is_from": "the Materials Project"}, {"formula": "NiTe2", "space_group": "P-3m1", "share_of_atoms": 0.333, "formation_energy_eV_per_atom": -0.245, "structure_is_from": "the Materials Project"}], "energy_above_that_mixture_meV_per_atom": 35}, "notes_on_the_results": {"notes": ["Through its 6 Te, Ni shares edges with 2 Ni and 4 Pt. Through its 6 Te, Pt shares edges with 2 Ni and 4 Pt.", "The strongest bonds, judged by their lengths, form layers, and the shortest contact between those is Te–Te at 3.81 Å.", "No lower state came from starting with parallel or opposed spins."]}, "run_times": {"relaxation_and_ground_state": ["The learned potential PET-OMat, first guess at the structure, which DFT may not use (9 atoms): 7 s on 4 vCPUs (AMD EPYC).", "Our DFT code, r²SCAN+rVV10 single point, 4 runs (9 atoms): from 14 s (162 k-points, light settings) to 19 s (40 k-points, spin-polarised) on 4 vCPUs (AMD EPYC), summing to 63 s.", "Our DFT code, r²SCAN+rVV10 single point, 6 runs (spin-polarised, light settings): from 11 s (9 atoms, 162 k-points) to 27 s (18 atoms, 90 k-points) on 16 vCPUs (AMD EPYC), summing to 95 s.", "Our DFT code, r²SCAN+rVV10 relaxation, 2 runs (9 atoms): 18 s (180 k-points, 8 steps) and 27 s (432 k-points, 5 steps) on 16 vCPUs (AMD EPYC).", "Our DFT code, r²SCAN+rVV10 single point with band energies (9 atoms, 200 k-points, bands at 282 k-points): 20 s on 16 vCPUs (AMD EPYC).", "Our DFT code, r²SCAN+rVV10 single point with density of states (9 atoms, 108 k-points, 864-point k-mesh for the density of states): 16 s on 16 vCPUs (AMD EPYC).", "Our DFT code, r²SCAN+rVV10+SOC single point with density of states (9 atoms, 108 k-points, 864-point k-mesh for the density of states): 48 s on 16 vCPUs (AMD EPYC).", "Together these used 64 vCPU-minutes."]}}